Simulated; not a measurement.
{"formula": "Y3RhPd2InSn2", "space_group": "Amm2", "property": "plasma frequency and Fermi velocity", "method": {"name": "r²SCAN", "program": "The DFT code and BoltzTraP2 26.3.1", "known_error": "In our tests on 28 metals, its plasma frequencies missed the measured ones by 13% in the median and were mostly too high, most of all in the magnets Fe and FeSn, at 1.7 and 2.6 times the measured."}, "notes": ["BoltzTraP2 interpolated the bands from 190 irreducible k-points. The sums over the Fermi surface are at 300 K, without spin–orbit coupling. The plasma frequency is Drude's, unscreened. All electrons are taken to have one mean free path λ, which isn't calculated. Correlations that make electrons heavier are left out."], "structure": {"cell": {"a": 3.8, "b": 13.3, "c": 7.641}, "sites": [["Y", "2a", 0, 0, 0], ["Y", "4d", 0, 0.2002, 0.3929], ["Rh", "2a", 0, 0, 0.6049], ["Pd", "4e", 0.5, 0.1675, 0.0935], ["In", "2b", 0.5, 0, 0.335], ["Sn", "4e", 0.5, 0.1299, 0.7229]], "relaxed_in": "r²SCAN", "starting_structure": "a calculated one from the Open Quantum Materials Database"}, "values": {"plasma_frequency_eV": 3.48, "rms_fermi_velocity_1e5_m_per_s": 4.66, "resistivity_times_mean_free_path_1e-16_ohm_m2": 19.6, "lowest_plasma_frequency_eV": 2.56, "highest_plasma_frequency_eV": 4.54, "resistivity_times_mean_free_path_along_best_axis_1e-16_ohm_m2": 11.6, "resistivity_times_mean_free_path_along_worst_axis_1e-16_ohm_m2": 36.6}, "ground_state": {"method": "r²SCAN", "program": "dft", "energy_above_hull_meV_per_atom": 1, "magnetic_order": "none"}, "notes_on_the_results": {"notes": ["The plasma frequency is 4.54 eV along a, 3.04 along c and 2.56 along b, with a root mean square of 3.48. On their own k-mesh, these sums have 0.46 states per eV and atom at the Fermi level.", "The resistivity times λ is 11.6 × 10⁻¹⁶ Ω m² along a, 25.3 along c and 36.6 along b, with a harmonic mean of 19.6."]}, "run_times": {"this_property": ["r²SCAN single point with band energies (9 atoms, 210 k-points, bands at 79 k-points): 34 s on 4 vCPUs (AMD EPYC).", "r²SCAN single point with band energies, 2 runs (9 atoms, 210 k-points): 15 s (bands at 190 k-points) and 28 s (bands at 320 k-points) on 16 vCPUs (AMD EPYC).", "BoltzTraP2, band interpolation and Boltzmann transport, 2 runs (9 atoms, 6 bands): 4 s (79 irreducible k-points) and 5 s (190 irreducible k-points) on 4 vCPUs (Intel Xeon).", "Together these used 14 vCPU-minutes."]}}